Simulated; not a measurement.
{"formula": "Y8Si3Te4S", "space_group": "R-3m", "property": "orbital make-up of the electronic states", "method": {"name": "r²SCAN+rVV10, with Löwdin's projections of the states", "program": "our DFT code", "known_error": "In our tests on 61 crystals, our DFT code and VASP agreed within 0.05 eV on a centre and 1 point on a share nine times in ten, but another choice of orbitals often changes a share by 10 to 60% of itself, and typically moves a centre by 0.1 eV, or by 0.3 for an early metal's d and 0.7 for a metal's p."}, "notes": ["Our DFT code projects the states on free atoms' orbitals, made orthogonal by Löwdin's method, and our own script averages over energy, so counts and shares are approximate.", "A shell's centre is the mean energy of the middle 80% of its filled states, over all its element's atoms, and its marks are the means around their 10% and 90% points. Its count includes its share of the bonds, so a formally empty shell has one too.", "Energies are from the Fermi level, and states are counted down to −17 eV. A shell may have gaps between its marks, so its centre is a mean and needn't be a level. Weight in a distant band can pull a mark far out, and the centre too.", "Densities of states are of both spins, and are converged to about 5%, except beside narrow peaks and in dips. Those at the Fermi level are averaged over about 0.1 eV, so beside a steep edge they take in its tail.", "The rest of the states lies in shells that aren't named, such as most elements' outer s, or in no orbital, as between the atoms. Most metals' empty p shells aren't projected on, so their neighbours' counts and shares take in part of that weight.", "The d shell of Y is wide enough to take in part of the neighbours' states, so its weight in the filled states and at the Fermi level can be too high.", "These states are calculated without spin–orbit coupling, which would split Te 5p."], "structure": {"cell": {"a": 8.355, "c": 21.124}, "sites": [["Y", "6c", 0, 0, 0.24], ["Y", "18h", 0.1646, 0.8354, 0.0944], ["Si", "9d", 0.5, 0, 0.5], ["Te", "3a", 0, 0, 0], ["Te", "9e", 0.5, 0, 0], ["S", "3b", 0, 0, 0.5]], "relaxed_in": "r²SCAN+rVV10", "starting_structure": "a calculated one from the Alexandria database"}, "values": {"filled_shells": {"Y 4d": {"electrons_per_atom": 2.0, "centre_eV": -3.02, "lower_mark_eV": null, "upper_mark_eV": -0.8}, "Si 3p": {"electrons_per_atom": 3.3, "centre_eV": -1.87, "lower_mark_eV": -3.3, "upper_mark_eV": -1.2}, "Te 5s": {"electrons_per_atom": 1.6, "centre_eV": -12.25, "lower_mark_eV": -12.6, "upper_mark_eV": -11.7}, "Te 5p": {"electrons_per_atom": 4.6, "centre_eV": -3.88, "lower_mark_eV": -5.1, "upper_mark_eV": -2.5}, "S 3p": {"electrons_per_atom": 4.7, "centre_eV": -5.01, "lower_mark_eV": -5.5, "upper_mark_eV": -3.9}}, "states_at_the_fermi_level_per_eV_per_atom": 0.28, "mean_states_per_eV_per_atom_in_ranges_from_the_fermi_level": {"−1.5 to 0 eV": 0.28, "−0.3 to 0 eV": 0.22, "0 to 0.3 eV": 0.35, "0 to 1.5 eV": 0.44}, "shares_at_the_fermi_level_percent": {"Y 4d": 82, "Si 3p": 6, "Te 5p": 6, "S 3p": 1, "the rest": 5}, "states_at_the_fermi_level_per_eV_per_atom_of_its_element": {"Y 4d": 0.45, "Si 3p": 0.089, "Te 5s": 0.002, "Te 5p": 0.066, "S 3p": 0.034}}, "ground_state": {"method": "r²SCAN+rVV10", "program": "our DFT code", "energy_above_hull_meV_per_atom": 5, "magnetic_order": "none"}, "notes_on_the_results": {"notes": ["Part of Y 4d lies far down, among the s bands, which pull its lower mark down to −8.0 eV, so that isn't given as a value.", "Within 1.5 eV of the Fermi level the density of states, per eV and atom and averaged over about 0.1 eV, is highest (0.86) at the lower end of that range. Within 1.5 eV of the Fermi level it is lowest (0.072) at −0.70 eV."]}, "run_times": {"this_property": ["Our DFT code, r²SCAN+rVV10 single point with density of states (16 atoms, 5×5×5 k-mesh, 10×10×10 k-mesh for the density of states): 39 s on 16 vCPUs (AMD EPYC)."]}}